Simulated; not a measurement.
{"formula": "YCo2Al2", "space_group": "I4/mmm", "property": "relaxed structure and formation energy", "method": {"name": "r²SCAN", "program": "dft", "known_error": "On magnetic metals in our tests, it missed measured formation enthalpies by 0.08 eV per atom and volumes by 2% on average. Its competing phases and elements may have used any of our builds. Put on one zero, their energies agreed within 0.13 meV per atom in nine of ten, but about one magnetic run in fifty ended in another state."}, "notes": ["A learned potential took the relaxation's first steps, and DFT finished it. No distortion of lower symmetry was looked for, except any that an order of spins or orbitals brings, so the crystal may be unstable against one.", "The hull is built from a list of measured and predicted phases of these elements, in the same method. Most of those were relaxed by a learned potential and then loosely by DFT, which in a few left the potential's cell as it was.", "In our tests the cohesive energies of 22 transition metals missed by 0.4 eV per atom on average, and a compound carries its elements' errors in proportion.", "A label such as Co1 counts that element's sites, in the structure's order.", "The formation energy is relative to hcp Y (ferromagnetic in r²SCAN, unlike the real metal; the moments lower that metal by about 40 meV per Y atom), ferromagnetic fcc Co (lower in r²SCAN than its usual form) and fcc Al.", "Our list of phases has no other structure of this formula, so none was compared.", "r²SCAN puts the magnetic metals Cr, Fe and Co too low in energy beside many of their compounds, so one that has been made can seem unstable, most of all where that element is among its competing phases. In our tests, the formation energies of CoSb, Co₂P, Zr₂Co, HfCo₂, FeGe, FeSi and Cr₃Si lay about 0.1 to 0.2 eV per atom above measured ones, but those of Pt's alloys with Cr or Fe (CrPt₃, FePt, FePt₃ and Fe₃Pt) lay about as far below."], "caution": "Some of these results are doubtful; see the notes after them.", "structure": {"cell": {"a": 4.068, "c": 19.588}, "sites": [["Y", "4e", 0, 0, 0.1345], ["Co", "4d", 0, 0.5, 0.25], ["Co", "4e", 0, 0, 0.4332], ["Al", "4c", 0, 0.5, 0], ["Al", "4e", 0, 0, 0.3087]], "relaxed_in": "r²SCAN", "before_relaxation": {"source": "a calculated one from the Alexandria database", "space_group": "I4/mmm", "cell": {"a": 4.065, "c": 19.777}, "sites": [["Y", "4e", 0, 0, 0.1332], ["Co", "4d", 0, 0.5, 0.25], ["Co", "4e", 0, 0, 0.4329], ["Al", "4c", 0, 0.5, 0], ["Al", "4e", 0, 0, 0.31]]}}, "values": {"formation_energy_eV_per_atom": -0.333, "energy_above_hull_meV_per_atom": 113, "cohesive_energy_eV_per_atom": 4.48, "band_gap_eV": 0.0, "states_at_fermi_level_per_eV_per_atom": 0.18, "unenhanced_sommerfeld_coefficient_mJ_per_K2_per_mol_of_atoms": 0.43, "density_g_per_cm3": 5.34, "volume_Å3_per_atom": 16.21, "magnetic_order": "antiferromagnetic", "kind_of_order_is_decided_in_this_method": true, "net_moment_μB_per_formula_unit": 0.0, "dimensions_of_bonding": 3, "is_polar": false, "nearest_neighbours_Å": {"Co–Al": 2.34, "Y–Co": 3.04}, "neighbours": {"Y": "8 Co (4 at 3.04 and 4 at 3.17 Å) and 9 Al (4 at 3.08, 4 at 3.33 and 1 at 3.41 Å)", "Co1": "4 Al at 2.34 Å, 4 Co at 2.88 Å and 4 Y at 3.04 Å", "Co2": "5 Al (4 at 2.42 and 1 at 2.44 Å), 1 Co at 2.62 Å and 4 Y at 3.17 Å", "Al1": "4 Co at 2.42 Å, 4 Al at 2.88 Å and 4 Y at 3.33 Å", "Al2": "5 Co (4 at 2.34 and 1 at 2.44 Å) and 4 Y at 3.08 Å"}, "lowest_mixture_of_other_formulas": [{"formula": "Y7Co6Al7", "space_group": "P4/mbm", "share_of_atoms": 0.542, "formation_energy_eV_per_atom": -0.397, "structure_is_by_analogy": true}, {"formula": "CoAl", "space_group": "Pm-3m", "share_of_atoms": 0.42, "formation_energy_eV_per_atom": -0.537, "structure_is_from": "the Materials Project"}, {"formula": "Y3Co8", "space_group": "Im-3m", "share_of_atoms": 0.037, "formation_energy_eV_per_atom": -0.14, "structure_is_by_analogy": true}], "energy_above_that_mixture_meV_per_atom": 113}, "notes_on_the_results": {"notes": ["The states at the Fermi level are averaged over about 0.1 eV. Its bands overlap so little that this average may be what gives it most of them, so they and the Sommerfeld coefficient are only rough.", "Only some starts reach its moments, and DFT often gives such a metal moments that the real one lacks, so this one's may not be real.", "It has no gap, as the valence and conduction bands overlap, by at least 0.06 eV."]}, "run_times": {"relaxation_and_ground_state": ["The learned potential PET-OMat, first guess at the structure, which DFT may not use (10 atoms): 9 s on 4 vCPUs (AMD EPYC).", "r²SCAN single point, 15 runs: from 8 s (10 atoms, 243 k-points, light settings) to 49 s (10 atoms, 243 k-points, spin-polarised, light settings) on 4 vCPUs (Intel Xeon), summing to 6.3 min.", "r²SCAN single point, 7 runs (20 atoms, spin-polarised): from 21 s to 50 s (both of those: 100 k-points, light settings) on 16 vCPUs (Intel Xeon), summing to 3.9 min.", "r²SCAN relaxation, 2 runs (10 atoms, 243 k-points, 5 steps): 17 to 18 s each on 4 vCPUs (Intel Xeon).", "r²SCAN relaxation (20 atoms, 128 k-points, spin-polarised, 5 steps): 40 s on 16 vCPUs (Intel Xeon).", "r²SCAN single point with band energies, 3 runs (20 atoms, 280 k-points, spin-polarised): from 37 s (bands at 20 k-points) to 1.7 min (bands at 141 k-points) on 16 vCPUs (Intel Xeon), summing to 3.5 min.", "Together these used 2.6 vCPU-hours."]}}